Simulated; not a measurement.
{"formula": "Er3Al5O12", "space_group": "Ia-3d", "property": "relaxed structure and ground state", "method": {"name": "PBE+D3", "program": "our DFT code", "in_general": "The crystal is relaxed with density functional theory in our DFT code, a plane-wave PAW code, using PBE+D3, with spin. That is PBE, a GGA functional, with the D3(BJ) correction for dispersion forces. DFT starts from a learned potential's guess (PET-MAD or PET-OMat) where that lies near the starting structure, and from the starting structure too where the guess goes far. A few collinear magnetic orders are tried wherever a moment survives, and the relaxation keeps the starting symmetry unless such an order lowers it. All this is at 0 K, for perfectly ordered crystals, without zero-point energy, spin–orbit coupling or a Hubbard U.", "caveats": ["Holding 4f in the core can leave false steps in formation energy against La and Lu, which keep it in the valence. We haven't measured them in PBE+D3. A frozen 4f shell overstates the lanthanides' contraction. In our r²SCAN tests against measured cells, insulators' volumes were typically 2% too large with Pr or Nd and 1 to 2% too small with Dy to Tm, against 0.5% too large with Y, La or Lu.", "Our PAW files hold the 4f electrons of Er in the core, as those of a trivalent ion, so its 4f moments and levels are left out unless a method treats that shell by name."]}, "notes": ["Er is calculated as trivalent, with its 4f electrons held in the core, so their moment and levels are left out. Its PAW file is pslibrary's, regenerated by Quantum ESPRESSO 7.5's atomic code with an added f projector that was set by agreement with VASP.", "Holding 4f in the core can leave false steps in formation energy against La and Lu, which keep it in the valence. We haven't measured them in PBE+D3. A frozen 4f shell overstates the lanthanides' contraction. In our r²SCAN tests against measured cells, insulators' volumes were typically 2% too large with Pr or Nd and 1 to 2% too small with Dy to Tm, against 0.5% too large with Y, La or Lu."], "values": {"volume_Å3_per_atom": 10.72, "density_g_per_cm3": 6.42, "formation_energy_eV_per_atom": -3.353, "band_gap_eV": 4.8, "least_direct_gap_eV": 4.8, "magnetic_order_without_4f_moments": "none"}, "structure": {"cell": {"a": 11.97}, "sites": [["Er", "24c", 0.125, 0, 0.25], ["Al", "16a", 0, 0, 0], ["Al", "24d", 0.375, 0, 0.25], ["O", "96h", 0.0299, 0.0521, 0.6493]], "relaxed_in": "PBE+D3", "starting_structure": "a measured one from the Crystallography Open Database", "before_relaxation": {"space_group": "Ia-3d", "cell": {"a": 11.983}, "sites": [["Er", "24c", 0.125, 0, 0.25], ["Al", "16a", 0, 0, 0], ["Al", "24d", 0.375, 0, 0.25], ["O", "96h", 0.0303, 0.051, 0.649]]}}, "measured": ["Measured at 295 K: a = 11.983 Å (Dobrzycki et al., Inorganic Chemistry, 2004; COD 4312132). The relaxed volume is 0.3% smaller. In the measured cell, the relaxed fractional coordinates put every atom within 0.02 Å of its measured place."], "notes_on_the_results": {"notes": ["Relaxed Er₃Al₅O₁₂: space group Ia-3d, 80 atoms in the primitive cell, 10.72 Å³ per atom, 6.42 g/cm³", "Neighbours: Er has 8 O (4 at 2.30 and 4 at 2.41 Å). Al1 has 6 O at 1.93 Å [AlO₆ octahedron, angles 86 to 94°]. Al2 has 4 O at 1.77 Å [AlO₄ tetrahedron, angles 100 to 114°]. O has 2 Al at 1.77 and 1.93 Å (130° apart) and 2 Er at 2.30 and 2.41 Å. The shortest Er–Al distance is 2.99 Å, Al–Al 3.35 Å and Er–Er 3.66 Å.", "Formation energy: −3.353 eV per atom, from hcp Er (space group P6_3/mmc), fcc Al (space group Fm-3m) and O₂ molecules.", "Magnetism: no moments survive from a start with parallel spins. Er's 4f moment is left out, since its 4f electrons are held in the core.", "Band gap (PBE+D3): 4.80 eV, direct, at Γ."]}, "run_times": {"this_calculation": ["The learned potential PET-OMat, first guess at the structure, which DFT may not use (80 atoms): 11 s on 4 vCPUs (Intel Xeon).", "Our DFT code, PBE+D3 single point, 2 runs (80 atoms): 17 s (4×4×4 k-mesh) and 34 s (3×3×3 k-mesh, spin-polarised) on 16 vCPUs.", "Our DFT code, PBE+D3 relaxation (80 atoms, 3×3×3 k-mesh, 5 steps): 46 s on 16 vCPUs (AMD EPYC).", "Our DFT code, PBE+D3 single point with band energies, 3 runs (80 atoms, 3×3×3 k-mesh): from 15 s to 23 s (both of those: bands at 8 k-points) on 16 vCPUs, summing to 55 s.", "s-dftd3, D3 dispersion energies at several volumes (80 atoms): 1 s on 4 vCPUs (AMD EPYC).", "Together these used 41 vCPU-minutes."]}}